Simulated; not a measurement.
{"formula": "Ca3Zn3Ga8", "space_group": "Immm", "property": "relaxed structure and formation energy", "method": {"name": "r²SCAN", "program": "dft", "known_error": "On alloys and other crystals with few anions or none in our tests, it missed measured formation enthalpies by 0.05 eV per atom and volumes by 1.5% on average. Its competing phases and elements may have used any of our builds. Put on one zero, their energies agreed within 0.13 meV per atom in nine of ten, but about one magnetic run in fifty ended in another state."}, "notes": ["A learned potential took the relaxation's first steps, and DFT finished it. No distortion of lower symmetry was looked for, except any that an order of spins or orbitals brings, so the crystal may be unstable against one.", "The hull is built from a list of measured and predicted phases of these elements, in the same method. Most of those were relaxed by a learned potential and then loosely by DFT, which in a few left the potential's cell as it was.", "The states at the Fermi level are averaged over about 0.1 eV.", "A label such as Ca1 counts that element's sites, in the structure's order.", "The formation energy is relative to fcc Ca, hcp Zn and α-Ga.", "Our list of phases has no other structure of this formula, so none was compared."], "values": {"formation_energy_eV_per_atom": -0.404, "energy_above_hull_meV_per_atom": 46, "cohesive_energy_eV_per_atom": 2.79, "band_gap_eV": 0.0, "states_at_fermi_level_per_eV_per_atom": 0.26, "unenhanced_sommerfeld_coefficient_mJ_per_K2_per_mol_of_atoms": 0.62, "density_g_per_cm3": 5.52, "volume_Å3_per_atom": 18.8, "magnetic_order": "none", "dimensions_of_bonding": 3, "is_polar": false, "nearest_neighbours_Å": {"Ga–Ga": 2.57, "Zn–Ga": 2.62, "Ca–Ga": 3.08}, "neighbours": {"Ca1": "12 Ga (8 at 3.19 and 4 at 3.28 Å)", "Ca2": "10 Ga (4 at 3.08, 4 at 3.12 and 2 at 3.39 Å) and 4 Zn (2 at 3.10 and 2 at 3.31 Å)", "Zn1": "4 Ga at 2.78 Å, 4 Zn at 2.81 Å and 4 Ca at 3.31 Å [cuboctahedron]", "Zn2": "6 Ga (2 at 2.62 and 4 at 2.83 Å), 2 Zn at 2.81 Å and 2 Ca at 3.10 Å", "Ga1": "3 Ga (2 at 2.59 and 1 at 2.69 Å), 3 Zn (1 at 2.78 and 2 at 2.83 Å) and 4 Ca (2 at 3.08, 1 at 3.28 and 1 at 3.39 Å)", "Ga2": "4 Ga (1 at 2.57, 2 at 2.59 and 1 at 2.69 Å), 1 Zn at 2.62 Å and 4 Ca (2 at 3.12 and 2 at 3.19 Å)"}, "shortest_distances_of_other_pairs_Å": {"Ca–Ca": 3.84}, "lowest_mixture_of_other_formulas": [{"formula": "CaZnGa3", "space_group": "I-4m2", "share_of_atoms": 0.714, "formation_energy_eV_per_atom": -0.438, "structure_is_from": "Alexandria"}, {"formula": "CaZn2Ga2", "space_group": "I4/mmm", "share_of_atoms": 0.179, "formation_energy_eV_per_atom": -0.409, "structure_is_from": "Alexandria"}, {"formula": "CaGa2", "space_group": "P6_3/mmc", "share_of_atoms": 0.107, "formation_energy_eV_per_atom": -0.601, "structure_is_from": "the Materials Project"}], "energy_above_that_mixture_meV_per_atom": 46}, "structure": {"cell": {"a": 4.292, "b": 9.635, "c": 12.728}, "sites": [["Ca", "2a", 0, 0, 0], ["Ca", "4i", 0, 0, 0.3019], ["Zn", "2d", 0.5, 0, 0.5], ["Zn", "4h", 0, 0.188, 0.5], ["Ga", "8l", 0, 0.2828, 0.1432], ["Ga", "8l", 0, 0.3667, 0.3447]], "relaxed_in": "r²SCAN", "before_relaxation": {"source": "a calculated one from the Alexandria database", "space_group": "Immm", "cell": {"a": 4.39, "b": 9.653, "c": 12.835}, "sites": [["Ca", "2a", 0, 0, 0], ["Ca", "4i", 0, 0, 0.2974], ["Zn", "2d", 0.5, 0, 0.5], ["Zn", "4h", 0, 0.1768, 0.5], ["Ga", "8l", 0, 0.2843, 0.1436], ["Ga", "8l", 0, 0.3649, 0.3471]]}}, "notes_on_the_results": {"notes": ["The relaxed crystal is itself among the listed phases, one from Alexandria.", "No moments survive from a start with parallel spins.", "Its electrons could fill whole bands, but these overlap the next by at least 1.14 eV."]}, "run_times": {"relaxation_and_ground_state": ["The learned potential PET-MAD, first guess at the structure, which DFT may not use (14 atoms): 20 s on 4 vCPUs (Intel Xeon).", "r²SCAN single point, 2 runs (14 atoms): 11 s (135 k-points, light settings) and 18 s (40 k-points, spin-polarised) on 4 vCPUs (AMD EPYC).", "r²SCAN single point, 2 runs (14 atoms): 11 s (375 k-points) and 11 s (135 k-points, spin-polarised, light settings) on 16 vCPUs (AMD EPYC).", "r²SCAN relaxation, 2 runs (14 atoms): 15 s (135 k-points, 6 steps) and 21 s (375 k-points, 5 steps) on 16 vCPUs (AMD EPYC).", "r²SCAN single point with band energies (14 atoms, 160 k-points, bands at 166 k-points): 23 s on 16 vCPUs (AMD EPYC).", "Together these used 25 vCPU-minutes."]}}